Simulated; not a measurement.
{"material": "amorphous Al₃O₃N", "defect": "C in place of O", "method": "These results are calculated by density functional theory, in the hybrid HSE06 unless a key names another functional. The film is modelled by 6 periodic cells, with no surface, which were chosen from 12 for a low energy and a wide gap. First the learned potential PET-MAD-S 1.6 quenched them from the melt at about 60 K/ps, with springs to keep hot anions from pairing. r²SCAN then aged each by keeping whichever of over 100 local disturbances lowered it, and r²SCAN+rVV10 relaxed it to zero stress. Plain r²SCAN then relaxed its atoms once more. Each site is a random O atom of a cell. The film only relaxes about the defect, and isn't melted or annealed with it, so an impurity that was there during growth may be bonded otherwise. Our plane-wave PAW DFT code relaxed each charge at fixed volume and spin, first in r²SCAN (500 eV) from distorted starts and from the neighbouring charges' structures, and then in HSE06 (450 eV) from the best of those, at the k-point (¼, ¼, ¼), with Γ too for the band edges. Spin–orbit coupling and zero-point motion are left out. Charged cells have Kumagai and Oba's correction, and vertical levels that of Gake et al., both in our own code, with the film's dielectric constants from perturbation theory in r²SCAN, at Γ in one to three of its cells.", "known_error": "In our tests, mostly on vacancies, H and main-group guests in oxides and nitrides, a site's thermodynamic level in HSE06 moved by 0.05 eV in VASP at the same structures (root mean square), by 0.2 in a cell four times as large, and by 0.2 with 60% more starts, which moved a mean of six sites by 0.1. Most hardly moved, and a few by 1 eV or more. Those starts moved HSE06's vertical levels by 0.4 eV, and formation energies in both HSE06 and r²SCAN by 0.2, apart from two sites in Si₃N₄. Where we compared them, HSE06's gaps of such cells lay from about 1.5 eV under measured ones (SiO₂ and AlN) to about 1 over (Nb₂O₅), so whether a level near an edge is in a real film's gap isn't settled.", "check_against_measurements": "We found no measured level of an identified defect in an amorphous nitride. In HSE06, eleven vertical levels in amorphous oxides were 0.9 eV from measured absorption, photoemission and detrapping energies (root mean square), which misses our bar of 0.6, though an absorption also has the attraction that these leave out. The error in a change was 1.2 eV, against 2.1 for predicting none. HSE06's thermodynamic levels in two silicate glasses failed against redox potentials in melts: under 80% of pairs were in order, and changes were worse than predicting none. A melt compensates each charge and these cells don't, and the errors follow the defect's charge, by about 1 eV for each unit.", "definitions": "A level is the Fermi level at which two relaxed charges are equal in energy, whatever barrier lies between them. A vertical level keeps the atoms of its first charge, and has no attraction between electron and hole. Each method's edges are its own highest filled and lowest empty levels of the same cell with nothing added. They can be tail states, and they and the film's own traps can lie on the miscoordinated atoms that a fast quench leaves. U is the level at which a charge gains an electron less that at which it loses one. It is given only at sites where every carrier is on or beside the defect, so its mean needn't be the difference of the mean levels. A carrier counts as spread if under about half of it lies in a sphere of 15 atoms' volume. So small a cell can't hold a shallow, hydrogen-like state. A state with no unpaired electron is spin-restricted. Each method has its own state of each charge, which is the lowest that it found, except that one with a spread carrier has to be 0.7 eV lower to count, and one with a carrier trapped elsewhere 0.5 eV. Charges that weren't tried can be lower, as the film itself can trap further carriers. A bond is any contact within 0.45 Å of the covalent radii's sum that no third atom bridges at over 80°. Formation energies have the Fermi level at the method's own valence edge, and exchange atoms with graphite and O₂ molecules. They leave out what the glass itself gained, where undoing the defect shows a gain. An atom's spin or share is that in its Voronoi cell.", "charges_tried": ["+2", "+1", "0", "−1", "−2"], "site": "1 of 6", "place_angstrom": [0.33, 6.33, 2.46], "bonds_of_the_O_that_was_there_in_r2scan": "Al at 1.76, Al at 1.77, Al at 1.85 Å", "the_host_cells_atoms_by_number_of_bonds_in_r2scan": {"Al": {"4": 28, "5": 18, "6": 2}, "N": {"4": 16}, "O": {"3": 42, "4": 6}}, "structure_before_relaxing_made_from_the_r2scan_host": {"lattice_angstrom": [[10.774, 0.157, -0.122], [0.156, 10.521, -0.106], [-0.125, -0.107, 10.393]], "positions_angstrom": {"Al1": [5.99, 8.97, 6.45], "Al2": [10.01, 6.45, 3.83], "Al3": [9.03, 1.43, 5.79], "Al4": [8.91, 4.78, 9.29], "Al5": [5.64, 1.36, 5.29], "Al6": [7.68, 0.82, 0.96], "Al7": [2.91, 2.69, 2.61], "Al8": [1.27, 5.14, 8.08], "Al9": [4.89, 2.21, 9.53], "Al10": [9.44, 9.03, 2.05], "Al11": [3.37, 8.53, 4.75], "Al12": [6.07, 7.65, 3.89], "Al13": [5.68, 3.26, 1.41], "Al14": [7.52, 6.14, 5.97], "Al15": [10.36, 1.23, 1.78], "Al16": [0.39, 3.53, 4.42], "Al17": [7.42, 10.26, 3.69], "Al18": [6.94, 5.5, 3.08], "Al19": [7.24, 8.26, 1.04], "Al20": [1.81, 1.63, 10.02], "Al21": [9.11, 9.63, 8.13], "Al22": [4.69, 8.65, 9.72], "Al23": [5.06, 0.33, 1.96], "Al24": [8.85, 3.89, 2.1], "Al25": [1.78, 0.96, 4.71], "Al26": [5.54, 5.31, 9.24], "Al27": [4.84, 6.03, 6.11], "Al28": [10.25, 7.15, 7.22], "Al29": [6.33, 3.28, 6.9], "Al30": [2.38, 6.76, 10.2], "Al31": [2.74, 8.06, 7.6], "Al32": [7.39, 7.44, 8.73], "Al33": [1.24, 9.18, -0.06], "Al34": [1.91, 7.12, 2.56], "Al35": [1.87, 6.08, 5.5], "Al36": [10.3, 6.59, 0.78], "Al37": [6.49, 0.01, 8.87], "Al38": [3.19, 3.37, 5.77], "Al39": [1.0, 2.23, 6.86], "Al40": [0.38, 3.56, 1.07], "Al41": [0.56, 10.11, 7.22], "Al42": [9.68, 1.63, 9.02], "Al43": [9.36, 4.03, 6.96], "Al44": [2.33, 10.33, 2.22], "Al45": [8.98, 8.81, 5.14], "Al46": [3.57, 0.42, 7.5], "Al47": [3.39, 4.56, 0.68], "Al48": [4.64, 7.42, 1.71], "N49": [1.4, 6.79, 7.15], "N50": [10.15, 3.0, 5.73], "N51": [7.06, 8.84, 4.82], "N52": [2.11, 2.83, 4.29], "N53": [2.14, 3.19, 0.93], "N54": [9.74, 4.83, 0.56], "N55": [3.16, 6.29, 1.48], "N56": [6.66, 8.75, 9.76], "N57": [10.15, 5.36, 7.97], "N58": [4.9, 3.92, 10.24], "N59": [5.91, 1.47, 0.71], "N60": [2.81, 8.33, 9.42], "N61": [6.42, 7.02, 2.15], "N62": [4.21, 7.85, 6.32], "N63": [7.74, 9.84, 1.96], "N64": [6.2, 5.98, 4.72], "O65": [4.31, 3.71, 2.37], "O66": [7.42, 9.76, 7.37], "O67": [1.89, 8.7, 1.81], "O68": [4.75, -0.51, 8.6], "O69": [4.79, 9.22, 1.15], "O70": [10.84, 9.83, 8.81], "O71": [1.8, 3.84, 6.99], "O72": [7.35, 5.7, 9.3], "O73": [8.72, 5.33, 3.31], "O74": [2.31, 5.14, 9.49], "O75": [9.72, 8.23, 3.62], "O76": [10.38, 10.09, 1.11], "O77": [4.94, 2.91, 5.73], "O78": [0.61, 7.18, 10.34], "O79": [9.13, 6.86, 5.64], "O80": [7.71, 4.49, 6.58], "O81": [4.86, 6.79, 9.92], "O82": [5.05, 10.56, 6.09], "O83": [8.79, 0.1, 4.65], "O84": [4.45, 8.07, 3.44], "O85": [2.8, 10.04, 4.12], "O86": [5.85, 0.78, 3.61], "O87": [10.16, 8.96, 6.5], "O88": [1.85, 0.24, 0.53], "O89": [3.33, 1.58, 9.03], "O90": [7.06, 4.02, 2.12], "O91": [2.33, 9.75, 7.17], "O92": [3.51, 1.04, 2.34], "O93": [2.07, 7.37, 4.32], "O94": [0.46, 5.27, 4.8], "O95": [2.72, 1.62, 6.4], "O96": [0.7, 1.71, 8.53], "O97": [9.4, 0.74, 7.43], "O98": [7.26, 1.95, 5.84], "O99": [10.54, 3.45, 2.64], "O100": [5.31, 4.86, 7.5], "O101": [0.86, 0.83, 3.06], "O102": [8.96, 7.67, 1.02], "O103": [6.68, 7.24, 7.11], "O104": [3.39, 5.18, 5.51], "O105": [10.62, 2.14, 0.23], "O106": [0.5, 0.65, 5.9], "O107": [8.19, 0.52, 9.65], "O108": [8.87, 3.16, 8.53], "O109": [6.04, 1.97, 8.24], "O110": [8.69, 1.96, 1.89], "O111": [9.06, 7.84, 8.43], "C112": [0.33, 6.33, 2.46]}}, "gap_in_hse06_ev": 4.67, "gap_in_r2scan_ev": 3.72, "levels": [{"charges": "+2/+1", "above_valence_edge_in_hse06_ev": 1.91, "below_conduction_edge_in_hse06_ev": 2.76, "above_valence_edge_in_r2scan_ev": 1.07}, {"charges": "+1/0", "above_valence_edge_in_hse06_ev": 1.82, "below_conduction_edge_in_hse06_ev": 2.85, "above_valence_edge_in_r2scan_ev": 0.92, "notes_on_hse06": ["Here neither charge is the lowest anywhere in the gap."]}, {"charges": "0/−1", "above_valence_edge_in_hse06_ev": 1.66, "below_conduction_edge_in_hse06_ev": 3.0, "above_valence_edge_in_r2scan_ev": 0.87}, {"charges": "−1/−2", "above_valence_edge_in_hse06_ev": 2.43, "below_conduction_edge_in_hse06_ev": 2.24, "above_valence_edge_in_r2scan_ev": 1.8}, {"charges": "+2/0", "above_valence_edge_in_hse06_ev": 1.86, "below_conduction_edge_in_hse06_ev": 2.8, "above_valence_edge_in_r2scan_ev": 0.99}, {"charges": "+1/−1", "above_valence_edge_in_hse06_ev": 1.74, "below_conduction_edge_in_hse06_ev": 2.92, "above_valence_edge_in_r2scan_ev": 0.9}, {"charges": "+2/−1", "above_valence_edge_in_hse06_ev": 1.8, "below_conduction_edge_in_hse06_ev": 2.87, "above_valence_edge_in_r2scan_ev": 0.95}], "vertical_levels": [{"from_charge": "+2", "to_charge": "+1", "above_valence_edge_in_hse06_ev": 3.54, "below_conduction_edge_in_hse06_ev": 1.12}, {"from_charge": "+1", "to_charge": "+2", "above_valence_edge_in_hse06_ev": 0.17, "below_conduction_edge_in_hse06_ev": 4.5}, {"from_charge": "+1", "to_charge": "0", "above_valence_edge_in_hse06_ev": 3.98, "below_conduction_edge_in_hse06_ev": 0.69}, {"from_charge": "0", "to_charge": "−1", "above_valence_edge_in_hse06_ev": 5.04, "below_conduction_edge_in_hse06_ev": -0.38, "notes_on_hse06": ["Here it lies within the conduction band."]}, {"from_charge": "−1", "to_charge": "−2", "above_valence_edge_in_hse06_ev": 3.86, "below_conduction_edge_in_hse06_ev": 0.81}, {"from_charge": "−2", "to_charge": "−1", "above_valence_edge_in_hse06_ev": 1.14, "below_conduction_edge_in_hse06_ev": 3.52}], "u_by_charge_in_hse06_ev": {"+1": -0.09, "0": -0.16, "−1": 0.76}, "states_in_hse06": [{"charge": "+2", "unpaired_electrons": 0, "carriers": "on or beside the defect", "lowest_of_the_charges_tried_at_fermi_levels": "below 1.80 eV", "formation_energy_in_r2scan_ev": 7.79, "correction_included_in_hse06_ev": 0.72, "bonds_of_the_added_C": "O at 1.28, Al at 1.93, Al at 1.96, Al at 2.31 Å", "new_bonds_between_anions": ["O78–C112 at 1.28 Å"], "other_minima": [{"uncorrected_energy_over_this_in_hse06_ev": 0.42, "unpaired_electrons": 2}], "unpaired_electrons_tried_in_either_method": [0, 2], "starts": {"HSE06": 2, "r²SCAN": 20}, "largest_force_ev_per_angstrom": 0.019, "relaxed_positions_of_atoms_that_moved_over_0.15_angstrom": {"Al15": [10.38, 1.05, 1.7], "Al24": [8.71, 3.53, 2.11], "Al30": [2.99, 6.7, 10.07], "Al33": [1.38, 9.33, -0.07], "Al34": [2.11, 7.21, 2.58], "Al36": [9.39, 6.08, 1.42], "Al40": [0.23, 3.5, 1.1], "Al48": [4.65, 7.55, 1.89], "N54": [9.37, 4.48, 0.62], "N55": [3.34, 6.35, 1.47], "O73": [8.66, 5.54, 3.08], "O76": [10.46, 9.91, 1.03], "O78": [0.25, 6.29, 11.25], "O81": [4.74, 6.78, 9.57], "O84": [4.52, 8.21, 3.55], "O90": [6.98, 3.85, 2.37], "O102": [8.78, 7.61, 0.98], "O110": [8.69, 1.74, 1.93], "C112": [0.42, 6.4, 2.14]}}, {"charge": "+1", "unpaired_electrons": 1, "carriers": "on or beside the defect", "formation_energy_in_r2scan_ev": 8.86, "correction_included_in_hse06_ev": 0.16, "bonds_of_the_added_C": "O at 1.42, Al at 1.91, Al at 1.92 Å", "new_bonds_between_anions": ["O78–C112 at 1.42 Å"], "atoms_with_most_spin": [{"atom": "C112", "spin": 0.65}, {"atom": "O78", "spin": 0.11, "from_the_added_atom_angstrom": 1.4, "bonds": "C at 1.42, Al at 1.98, Al at 2.01 Å"}], "other_minima": [{"uncorrected_energy_over_this_in_hse06_ev": 0.1, "unpaired_electrons": 1}, {"uncorrected_energy_over_this_in_hse06_ev": 0.21, "unpaired_electrons": 1}, {"uncorrected_energy_over_this_in_hse06_ev": 0.61, "unpaired_electrons": 1, "carriers": "some trapped elsewhere in the film"}, {"uncorrected_energy_over_this_in_hse06_ev": 1.0, "unpaired_electrons": 3}], "unpaired_electrons_tried_in_either_method": [1, 3], "starts": {"HSE06": 5, "r²SCAN": 22}, "largest_force_ev_per_angstrom": 0.033, "relaxed_positions_of_atoms_that_moved_over_0.15_angstrom": {"Al2": [9.87, 6.5, 4.14], "Al6": [7.68, 0.68, 0.9], "Al10": [9.44, 8.8, 1.94], "Al15": [10.53, 0.98, 1.57], "Al19": [7.03, 8.32, 1.05], "Al24": [8.77, 3.45, 2.0], "Al30": [2.64, 6.76, 10.2], "Al36": [9.45, 6.11, 1.37], "Al48": [4.57, 7.56, 1.91], "N54": [9.39, 4.5, 0.58], "N55": [3.32, 6.29, 1.51], "O67": [2.28, 8.72, 1.82], "O69": [4.95, 9.21, 1.16], "O73": [8.76, 5.67, 3.05], "O76": [10.51, 9.8, 1.05], "O78": [0.74, 7.1, 10.65], "O81": [4.73, 6.79, 9.64], "O84": [4.53, 8.22, 3.57], "O88": [1.71, 0.3, 0.62], "O90": [7.08, 3.87, 2.35], "O94": [0.49, 5.34, 4.61], "O102": [8.66, 7.56, 0.91], "O110": [8.79, 1.68, 1.86], "C112": [0.46, 6.66, 1.51]}}, {"charge": "0", "unpaired_electrons": 0, "carriers": "on or beside the defect", "formation_energy_in_r2scan_ev": 9.78, "bonds_of_the_added_C": "O at 1.69, Al at 1.93, Al at 2.06, Al at 2.14, Al at 2.16 Å", "new_bonds_between_anions": ["O94–C112 at 1.69 Å"], "other_minima": [{"uncorrected_energy_over_this_in_hse06_ev": 0.1, "unpaired_electrons": 2}, {"uncorrected_energy_over_this_in_hse06_ev": 0.23, "unpaired_electrons": 2}], "unpaired_electrons_tried_in_either_method": [0, 2], "starts": {"HSE06": 3, "r²SCAN": 20}, "largest_force_ev_per_angstrom": 0.034, "relaxed_positions_of_atoms_that_moved_over_0.15_angstrom": {"Al2": [9.82, 6.48, 3.84], "Al20": [1.67, 1.68, 10.09], "Al26": [5.58, 5.24, 9.12], "Al32": [7.22, 7.38, 8.75], "Al36": [10.24, 6.51, 1.01], "Al40": [0.54, 3.97, 1.44], "Al48": [4.65, 7.57, 1.84], "N55": [3.35, 6.37, 1.41], "O78": [0.59, 7.11, 10.62], "O81": [5.1, 6.88, 9.37], "O84": [4.54, 8.21, 3.52], "O94": [0.56, 5.33, 4.32], "O99": [10.44, 3.29, 2.68], "C112": [0.67, 5.73, 2.68]}}, {"charge": "−1", "unpaired_electrons": 1, "carriers": "on or beside the defect", "lowest_of_the_charges_tried_at_fermi_levels": "above 1.80 eV and below 2.43 eV", "formation_energy_in_r2scan_ev": 10.65, "correction_included_in_hse06_ev": 0.15, "bonds_of_the_added_C": "Al at 1.89, Al at 1.95, Al at 2.03, Al at 2.05 Å", "atoms_with_most_spin": [{"atom": "C112", "spin": 0.67}], "unpaired_electrons_tried_in_either_method": [1], "starts": {"HSE06": 2, "r²SCAN": 14}, "largest_force_ev_per_angstrom": 0.018, "relaxed_positions_of_atoms_that_moved_over_0.15_angstrom": {"Al20": [1.66, 1.68, 10.09], "Al26": [5.57, 5.24, 9.11], "Al32": [7.18, 7.38, 8.75], "Al34": [2.05, 7.07, 2.6], "Al40": [0.54, 4.09, 1.4], "Al48": [4.65, 7.59, 1.84], "N55": [3.37, 6.38, 1.4], "O81": [5.14, 6.89, 9.34], "O84": [4.51, 8.18, 3.52], "O96": [0.69, 1.57, 8.45], "C112": [0.61, 5.87, 2.36]}}, {"charge": "−2", "unpaired_electrons": 0, "lowest_of_the_charges_tried_at_fermi_levels": "above 2.43 eV", "formation_energy_in_r2scan_ev": 12.46, "correction_included_in_hse06_ev": 0.69, "bonds_of_the_added_C": "Al at 1.84, Al at 1.89, Al at 1.91, Al at 1.92 Å", "unpaired_electrons_tried_in_either_method": [0], "starts": {"HSE06": 1, "r²SCAN": 7}, "largest_force_ev_per_angstrom": 0.022, "relaxed_positions_of_atoms_that_moved_over_0.15_angstrom": {"Al2": [10.15, 6.33, 3.62], "Al15": [10.41, 1.37, 1.74], "Al20": [1.63, 1.68, 10.09], "Al26": [5.59, 5.22, 9.12], "Al32": [7.17, 7.36, 8.77], "Al40": [0.55, 4.14, 1.48], "Al48": [4.66, 7.58, 1.84], "N55": [3.38, 6.39, 1.38], "O72": [7.37, 5.57, 9.22], "O78": [0.54, 7.3, 10.25], "O81": [5.2, 6.89, 9.36], "O94": [0.39, 5.25, 4.96], "O96": [0.69, 1.57, 8.44], "O99": [10.47, 3.31, 2.68], "O111": [8.92, 7.79, 8.42], "C112": [0.61, 5.87, 2.32]}}]}